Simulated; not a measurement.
{"formula": "Ba2MgAl3Sn4", "space_group": "P-4m2", "property": "plasma frequency and Fermi velocity", "method": {"name": "r²SCAN", "program": "The DFT code and BoltzTraP2 26.3.1", "known_error": "In our tests on 28 metals, its plasma frequencies missed the measured ones by 13% in the median and were mostly too high, most of all in the magnets Fe and FeSn, at 1.7 and 2.6 times the measured."}, "notes": ["BoltzTraP2 interpolated the bands from 195 irreducible k-points. The sums over the Fermi surface are at 300 K, without spin–orbit coupling. The plasma frequency is Drude's, unscreened. All electrons are taken to have one mean free path λ, which isn't calculated. Correlations that make electrons heavier are left out."], "structure": {"cell": {"a": 5.07, "c": 10.88}, "sites": [["Ba", "2g", 0, 0.5, 0.2544], ["Mg", "1a", 0, 0, 0], ["Al", "1b", 0.5, 0.5, 0], ["Al", "2g", 0, 0.5, 0.617], ["Sn", "1c", 0.5, 0.5, 0.5], ["Sn", "1d", 0, 0, 0.5], ["Sn", "2g", 0, 0.5, 0.869]], "relaxed_in": "r²SCAN", "starting_structure": "a calculated one from the Alexandria database"}, "values": {"plasma_frequency_eV": 4.7, "rms_fermi_velocity_1e5_m_per_s": 9.4, "resistivity_times_mean_free_path_1e-16_ohm_m2": 23.1, "lowest_plasma_frequency_eV": 0.92, "highest_plasma_frequency_eV": 5.72, "resistivity_times_mean_free_path_along_best_axis_1e-16_ohm_m2": 15.9, "resistivity_times_mean_free_path_along_worst_axis_1e-16_ohm_m2": 255}, "ground_state": {"method": "r²SCAN", "program": "dft", "energy_above_hull_meV_per_atom": 52, "magnetic_order": "none"}, "notes_on_the_results": {"notes": ["The plasma frequency is 5.72 eV in the ab plane and 0.92 along c, with a root mean square of 4.70. On their own k-mesh, these sums have 0.27 states per eV and atom at the Fermi level.", "The resistivity times λ is 15.9 × 10⁻¹⁶ Ω m² in the ab plane and 255 along c, with a harmonic mean of 23.1."]}, "run_times": {"this_property": ["r²SCAN single point with band energies (10 atoms, 192 k-points, bands at 40 k-points): 21 s on 4 vCPUs (AMD EPYC).", "r²SCAN single point with band energies, 4 runs (10 atoms, 192 k-points): from 11 s (bands at 84 k-points) to 22 s (bands at 320 k-points) on 16 vCPUs (AMD EPYC), summing to 67 s.", "BoltzTraP2, band interpolation and Boltzmann transport, 3 runs (10 atoms, 5 bands): from 7 s (195 irreducible k-points) to 10 s (84 irreducible k-points) on 4 vCPUs (AMD EPYC), summing to 25 s.", "Together these used 21 vCPU-minutes."]}}